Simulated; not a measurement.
{"material": "Sr₀.₅Ca₀.₅SnO₃/Ba₀.₅Pb₀.₅HfO₃ on PrScO₃(001)", "family": "junctions of perovskite oxides", "design": {"substrate": "PrScO3", "face": "001", "first": "Sr0.5Ca0.5SnO3", "second": "Ba0.5Pb0.5HfO3"}, "junction": "Sr₀.₅Ca₀.₅SnO₃/Ba₀.₅Pb₀.₅HfO₃ on PrScO₃(001)", "structure": "perovskite", "substrate": "PrScO₃", "face": "(001)", "method": {"program": "dft", "version": "0.2.0 for most permittivities and relaxations of superlattices", "settings": "PAW at 520 eV. Each layer is relaxed in r²SCAN as a strained bulk crystal. Its band edges are those of a dielectric-dependent hybrid, which is PBE0 with its share of exact exchange set once to the inverse of the layer's electronic permittivity in r²SCAN. r²SCAN adds the shifts from a finer k-mesh and from spin–orbit coupling. The potentials at the atoms of an r²SCAN superlattice line up the two layers, whose middles are held while the interfaces relax, and the barriers are the mean of its two interfaces'."}, "check_against_measurements": {"summary": "The barrier for holes was compared with five measured junctions (Schafranek et al., 2011; Treske et al., 2015; Baniecki et al., 2017; Kim et al., 2019; Hoffmann et al., 2026), which are too few for a verdict. Two of the five are photoemission values that their authors think 0.3 and 0.4 eV too small, and two more junctions were left out since laboratories disagree. Its mean error was 0.58 eV in a value, more than the measured values' mean size of 0.34 eV, and 0.43 eV in a change between two junctions, which beats predicting no change (0.73 eV) only through one of the five. Two barriers calculated as 1.1 eV were measured as 0.16 and 0.30 eV, and one calculated as −0.54 eV as 0.15 eV. HSE06, which hadn't been chosen beforehand, did better on the same five, with 0.37 eV in a value and 0.16 eV in a change. The barrier for electrons did worse than predicting no change, with a mean error of 1.2 eV on six junctions, whose values were derived from valence offsets and gaps, or from tunnelling fits that their authors call underestimates (Kim et al., 2017 and 2019; Cho et al., 2021). Alloys and the gaps are unchecked.", "properties": {"barrier for holes": {"bar": "missed, with too few cases, an error in a change of 0.43 eV, against a bar of 0.35 and 0.73 for predicting no change, and an error in a value of 0.58 eV, against a bar of 0.17", "least_change_taken_as_resolved": "0.75 eV"}}, "failed": {"barrier for electrons": "an error in a change of 0.83 eV, against a bar of 0.13 and 0.27 for predicting no change"}}, "warnings": "An alloy is one small ordered cell, the interfaces are undoped, and the atoms don't vibrate. Whether a layer could be grown, or would relax its strain, separate or take another structure, is untested. Each bulk layer keeps a centre of inversion, so a ferroelectric is calculated unpolarised. The superlattice's free planes can polarise. In five junctions with a titanate, barring their moves in the plane changed the r²SCAN line-up by up to 0.05 eV. Relaxed in the DFT code's r²SCAN, eleven alloys' lattice constants lay from 0.1% below to 0.8% above the interpolated ones, so an alloy's strains can be out by that much. Two B cations in equal amounts are in rock-salt order, whose gap may be far from a random alloy's. The layers share an AO plane at one interface and a BO₂ plane at the other, and the barriers are the mean of the two. Those planes leave no charge even where the cations' valences differ, so any electron gas is left out.", "definitions": "The barrier for electrons is the second layer's conduction edge less the first's, and that for holes is the first's valence edge less the second's. Of the four methods, the last is the result, and the only one that the check against measurements speaks of. The substrate only sets the lattice in the plane. Strain is positive under tension, against a lattice that in an alloy is interpolated linearly between calculated ones.", "barriers_from_the_first_layer_into_the_second_eV": {"r²SCAN": {"electrons": 1.566, "holes": -0.535}, "HSE06": {"electrons": 1.604, "holes": -0.889}, "dielectric-dependent hybrid": {"electrons": 1.47, "holes": -1.182}, "that hybrid with spin–orbit coupling": {"electrons": 0.663, "holes": -1.187}}, "calculated_alignment": "staggered (type II)", "layers": [{"material": "Sr₀.₅Ca₀.₅SnO₃", "is_an_ordered_model_of_an_alloy": true, "strains_along_the_cell_vectors_in_the_plane_percent": [0.88, 0.88], "principal_strains_in_the_plane_percent": [0.88, 0.88], "strain_along_the_growth_percent": -0.51, "mean_bonds_A": {"Sn–O": 2.07}, "mean_B_O_B_angles_degrees": {"in the plane": 152.9, "across the plane": 150.6}, "electronic_permittivity_r2scan": 3.99, "share_of_exact_exchange": 0.251, "orbitals_of_the_edges_r2scan": {"valence": {"O 2p": 0.99, "Sr 4p": 0.006}, "conduction": {"O 2s": 0.234, "O 2p": 0.232, "Sn 5s": 0.409, "Sr 5s": 0.06, "Ca 4s": 0.057}}, "gap_eV": {"r²SCAN": 2.825, "HSE06": 3.746, "dielectric-dependent hybrid": 4.481, "that hybrid with spin–orbit coupling": 4.485}, "structure_before_relaxing_A": {"symbols": ["O", "O", "O", "O", "O", "O", "O", "O", "O", "O", "O", "O", "Sn", "Sn", "Sn", "Sn", "Sr", "Ca", "Sr", "Ca"], "cell": [[5.708, 0.0, 0.0], [0.0, 5.708, 0.0], [0.0, 0.0, 7.958875]], "positions": [[1.2843, 1.5697, -0.198987], [4.1383, 1.2843, 0.198987], [1.5697, 4.4237, -0.198987], [4.4237, 4.1383, 0.198987], [0.285378, 0.0, 1.989719], [2.568622, 2.854, 1.989719], [1.2843, 1.5697, 4.178425], [4.1383, 1.2843, 3.78045], [1.5697, 4.4237, 4.178425], [4.4237, 4.1383, 3.78045], [-0.285378, 0.0, 5.969156], [3.139378, 2.854, 5.969156], [0.0, 0.0, 0.0], [2.854, 2.854, 0.0], [0.0, 0.0, 3.979437], [2.854, 2.854, 3.979437], [2.854, 0.0, 1.989719], [0.0, 2.854, 1.989719], [2.854, 0.0, 5.969156], [0.0, 2.854, 5.969156]]}, "structure_after_relaxing_A": {"symbols": ["O", "O", "O", "O", "O", "O", "O", "O", "O", "O", "O", "O", "Sn", "Sn", "Sn", "Sn", "Sr", "Ca", "Sr", "Ca"], "cell": [[5.708, 0.0, 0.0], [0.0, 5.708, 0.0], [0.0, 0.0, 7.960328]], "positions": [[1.173921, 1.675907, 7.556659], [4.0548, 1.207302, 0.30292], [1.6532, 4.500698, 7.657408], [4.534079, 4.032093, 0.403669], [0.434823, 0.245962, 1.990082], [2.312218, 2.908963, 1.990082], [1.173921, 1.675907, 4.383833], [4.0548, 1.207302, 3.677244], [1.6532, 4.500698, 4.283084], [4.534079, 4.032093, 3.576495], [5.273177, -0.245962, 5.970246], [3.395782, 2.799037, 5.970246], [0.0, -0.0, -0.0], [2.854, 2.854, -0.0], [0.0, -0.0, 3.980164], [2.854, 2.854, 3.980164], [2.888946, -0.203551, 1.990082], [-0.051469, 2.620547, 1.990082], [2.819054, 0.203551, 5.970246], [0.051469, 3.087453, 5.970246]]}}, {"material": "Ba₀.₅Pb₀.₅HfO₃", "is_an_ordered_model_of_an_alloy": true, "strains_along_the_cell_vectors_in_the_plane_percent": [-2.61, -2.61], "principal_strains_in_the_plane_percent": [-2.61, -2.61], "strain_along_the_growth_percent": 2.34, "mean_bonds_A": {"Hf–O": 2.074}, "mean_B_O_B_angles_degrees": {"in the plane": 160.0, "across the plane": 174.7}, "electronic_permittivity_r2scan": 5.08, "share_of_exact_exchange": 0.197, "orbitals_of_the_edges_r2scan": {"valence": {"O 2p": 0.781, "Pb 6s": 0.212}, "conduction": {"O 2s": 0.113, "O 2p": 0.086, "Hf 5s": 0.007, "Hf 6s": 0.008, "Hf 5d": 0.035, "Ba 5s": 0.008, "Ba 6s": 0.05, "Pb 6p": 0.692}}, "gap_eV": {"r²SCAN": 3.856, "HSE06": 4.461, "dielectric-dependent hybrid": 4.769, "that hybrid with spin–orbit coupling": 3.961}, "structure_before_relaxing_A": {"symbols": ["O", "O", "O", "O", "O", "O", "O", "O", "O", "O", "O", "O", "Hf", "Hf", "Hf", "Hf", "Ba", "Pb", "Ba", "Pb"], "cell": [[5.708, 0.0, 0.0], [0.0, 5.708, 0.0], [0.0, 0.0, 8.420588]], "positions": [[1.2843, 1.5697, -0.210533], [4.1383, 1.2843, 0.210533], [1.5697, 4.4237, -0.210533], [4.4237, 4.1383, 0.210533], [0.285376, 0.0, 2.105147], [2.568624, 2.854, 2.105147], [1.5697, 1.2843, 4.420826], [4.4237, 1.5697, 3.999761], [1.2843, 4.1383, 4.420826], [4.1383, 4.4237, 3.999761], [-0.285376, 0.0, 6.315441], [3.139376, 2.854, 6.315441], [0.0, 0.0, 0.0], [2.854, 2.854, 0.0], [0.0, 0.0, 4.210294], [2.854, 2.854, 4.210294], [2.854, 0.0, 2.105147], [0.0, 2.854, 2.105147], [2.854, 0.0, 6.315441], [0.0, 2.854, 6.315441]]}, "structure_after_relaxing_A": {"symbols": ["O", "O", "O", "O", "O", "O", "O", "O", "O", "O", "O", "O", "Hf", "Hf", "Hf", "Hf", "Ba", "Pb", "Ba", "Pb"], "cell": [[5.708, 0.0, 0.0], [0.0, 5.708, 0.0], [0.0, -0.025158, 8.481683]], "positions": [[1.173607, 1.656457, 8.428452], [4.034869, 1.182226, 0.035994], [1.673131, 4.500617, 8.44569], [4.534393, 4.026385, 0.053232], [0.057035, -0.006289, 2.120421], [2.71591, 2.847711, 2.120421], [1.673131, 1.169647, 4.276835], [4.534393, 1.669036, 4.18761], [1.173607, 4.013806, 4.294073], [4.034869, 4.513195, 4.204848], [5.650965, -0.018868, 6.361263], [2.99209, 2.835132, 6.361263], [0.0, 0.0, -0.0], [2.854, 2.854, -0.0], [0.0, -0.012579, 4.240842], [2.854, 2.841421, 4.240842], [2.867117, -0.006289, 2.120421], [0.096591, 2.847711, 2.120421], [2.840883, -0.018868, 6.361263], [-0.096591, 2.835132, 6.361263]]}}], "superlattice": {"thicknesses_A": {"Ba₀.₅Pb₀.₅HfO₃": 23.3, "Sr₀.₅Ca₀.₅SnO₃": 25.9}, "atoms_held": [1, 3, 6, 8, 11, 14, 17, 20, 23, 26, 29, 31, 34, 36, 39, 42, 45, 48, 51, 53, 56, 59, 63, 66, 70, 73, 76, 79, 82, 85, 89, 92, 95, 98, 102, 105, 108, 111, 115, 118], "structure_before_relaxing_A": {"symbols": ["O", "O", "O", "O", "O", "O", "O", "O", "O", "O", "O", "O", "O", "O", "O", "O", "O", "O", "O", "O", "O", "O", "O", "O", "O", "O", "O", "O", "O", "O", "O", "O", "O", "Hf", "Hf", "Hf", "Hf", "Hf", "Hf", "Hf", "Hf", "Hf", "Hf", "Hf", "Ba", "Ba", "Ba", "Pb", "Pb", "Pb", "Ba", "Ba", "Pb", "Pb", "Pb", "O", "O", "O", "O", "O", "O", "O", "O", "O", "O", "O", "O", "O", "O", "O", "O", "O", "O", "O", "O", "O", "O", "O", "O", "O", "O", "O", "O", "O", "O", "O", "O", "O", "O", "O", "O", "O", "O", "O", "Sn", "Sn", "Sn", "Sn", "Sn", "Sn", "Sn", "Sn", "Sn", "Sn", "Sn", "Sn", "Sn", "Sr", "Sr", "Sr", "Ca", "Ca", "Ca", "Sr", "Sr", "Sr", "Sr", "Ca", "Ca", "Ca"], "cell": [[5.708, 0.0, 0.0], [0.0, 5.708, 0.0], [0.0, -0.069184, 49.195694]], "positions": [[1.173607, 1.61243, 49.142463], [1.173607, 1.656457, 8.428452], [1.173607, 1.631299, 16.910135], [4.034869, 1.157068, 8.517677], [4.034869, 1.13191, 16.99936], [1.673131, 4.45659, 49.159701], [1.673131, 4.500617, 8.44569], [1.673131, 4.475459, 16.927373], [4.534393, 4.001227, 8.534915], [4.534393, 3.976069, 17.016598], [0.057035, 5.701711, 2.120421], [0.057035, 5.676553, 10.602104], [0.057035, 5.651395, 19.083787], [2.71591, 2.847711, 2.120421], [2.71591, 2.822553, 10.602104], [2.71591, 2.797395, 19.083787], [1.673131, 1.169647, 4.276835], [1.673131, 1.144489, 12.758518], [1.673131, 1.119331, 21.240201], [4.534393, 1.669036, 4.18761], [4.534393, 1.643878, 12.669293], [4.534393, 1.61872, 21.150976], [1.173607, 4.013806, 4.294073], [1.173607, 3.988648, 12.775756], [1.173607, 3.96349, 21.257439], [4.034869, 4.513195, 4.204848], [4.034869, 4.488037, 12.686531], [4.034869, 4.462879, 21.168214], [5.650965, 5.689132, 6.361263], [5.650965, 5.663974, 14.842946], [2.99209, 2.835132, 6.361263], [2.99209, 2.809974, 14.842946], [2.99209, 2.784816, 23.324629], [0.0, -0.0, -0.0], [0.0, 5.682842, 8.481683], [0.0, 5.657684, 16.963366], [2.854, 2.828842, 8.481683], [2.854, 2.803684, 16.963366], [0.0, 5.695421, 4.240842], [0.0, 5.670263, 12.722525], [0.0, 5.645105, 21.204208], [2.854, 2.841421, 4.240842], [2.854, 2.816263, 12.722525], [2.854, 2.791105, 21.204208], [2.867117, 5.701711, 2.120421], [2.867117, 5.676553, 10.602104], [2.867117, 5.651395, 19.083787], [0.096591, 2.847711, 2.120421], [0.096591, 2.822553, 10.602104], [0.096591, 2.797395, 19.083787], [2.840883, 5.689132, 6.361263], [2.840883, 5.663974, 14.842946], [5.611409, 2.835132, 6.361263], [5.611409, 2.809974, 14.842946], [5.611409, 2.784816, 23.324629], [1.173921, 1.606722, 24.911041], [1.173921, 1.606722, 32.871369], [1.173921, 1.606722, 40.831697], [4.0548, 1.138118, 25.61763], [4.0548, 1.138118, 33.577958], [4.0548, 1.138118, 41.538286], [4.0548, 1.207302, 0.30292], [1.6532, 4.431513, 25.01179], [1.6532, 4.431513, 32.972118], [1.6532, 4.431513, 40.932446], [4.534079, 3.962908, 25.718379], [4.534079, 3.962908, 33.678707], [4.534079, 3.962908, 41.639035], [4.534079, 4.032093, 0.403669], [0.434823, 0.176778, 27.304792], [0.434823, 0.176778, 35.26512], [0.434823, 0.176778, 43.225448], [2.312218, 2.839778, 27.304792], [2.312218, 2.839778, 35.26512], [2.312218, 2.839778, 43.225448], [1.173921, 1.606722, 29.698543], [1.173921, 1.606722, 37.658871], [1.173921, 1.606722, 45.619199], [4.0548, 1.138118, 28.991954], [4.0548, 1.138118, 36.952282], [4.0548, 1.138118, 44.91261], [1.6532, 4.431513, 29.597794], [1.6532, 4.431513, 37.558122], [1.6532, 4.431513, 45.51845], [4.534079, 3.962908, 28.891205], [4.534079, 3.962908, 36.851533], [4.534079, 3.962908, 44.811861], [5.273177, 5.392854, 23.324628], [5.273177, 5.392854, 31.284956], [5.273177, 5.392854, 39.245284], [5.273177, 5.392854, 47.205612], [3.395782, 2.729853, 31.284956], [3.395782, 2.729853, 39.245284], [3.395782, 2.729853, 47.205612], [0.0, 5.638816, 25.31471], [0.0, 5.638816, 33.275038], [0.0, 5.638816, 41.235366], [2.854, 2.784815, 25.31471], [2.854, 2.784815, 33.275038], [2.854, 2.784815, 41.235366], [2.854, 2.854, 0.0], [0.0, 5.638816, 29.294874], [0.0, 5.638816, 37.255202], [0.0, 5.638816, 45.21553], [2.854, 2.784815, 29.294874], [2.854, 2.784815, 37.255202], [2.854, 2.784815, 45.21553], [2.888946, 5.435265, 27.304792], [2.888946, 5.435265, 35.26512], [2.888946, 5.435265, 43.225448], [5.656531, 2.551362, 27.304792], [5.656531, 2.551362, 35.26512], [5.656531, 2.551362, 43.225448], [2.819054, 0.134367, 23.324628], [2.819054, 0.134367, 31.284956], [2.819054, 0.134367, 39.245284], [2.819054, 0.134367, 47.205612], [0.051469, 3.018268, 31.284956], [0.051469, 3.018268, 39.245284], [0.051469, 3.018268, 47.205612]]}, "structure_after_relaxing_A": {"symbols": ["O", "O", "O", "O", "O", "O", "O", "O", "O", "O", "O", "O", "O", "O", "O", "O", "O", "O", "O", "O", "O", "O", "O", "O", "O", "O", "O", "O", "O", "O", "O", "O", "O", "Hf", "Hf", "Hf", "Hf", "Hf", "Hf", "Hf", "Hf", "Hf", "Hf", "Hf", "Ba", "Ba", "Ba", "Pb", "Pb", "Pb", "Ba", "Ba", "Pb", "Pb", "Pb", "O", "O", "O", "O", "O", "O", "O", "O", "O", "O", "O", "O", "O", "O", "O", "O", "O", "O", "O", "O", "O", "O", "O", "O", "O", "O", "O", "O", "O", "O", "O", "O", "O", "O", "O", "O", "O", "O", "O", "Sn", "Sn", "Sn", "Sn", "Sn", "Sn", "Sn", "Sn", "Sn", "Sn", "Sn", "Sn", "Sn", "Sr", "Sr", "Sr", "Ca", "Ca", "Ca", "Sr", "Sr", "Sr", "Sr", "Ca", "Ca", "Ca"], "cell": [[5.708, 0.0, 0.0], [0.0, 5.708, 0.0], [0.0, -0.069184, 49.195694]], "positions": [[1.236172, 1.59035, 48.919312], [1.173607, 1.656457, 8.428452], [1.181981, 1.624925, 16.896215], [4.034869, 1.157068, 8.517677], [4.040084, 1.142364, 17.012751], [1.64684, 4.41684, 48.998199], [1.673131, 4.500617, 8.44569], [1.666797, 4.474447, 16.912128], [4.534393, 4.001227, 8.534915], [4.526305, 3.986383, 17.003238], [0.15656, 5.613981, 2.135365], [0.057035, 5.676553, 10.602104], [0.078733, 5.566999, 19.082049], [2.60018, 2.858765, 2.112246], [2.71591, 2.822553, 10.602104], [2.678426, 2.815498, 19.082125], [1.662901, 1.159207, 4.320958], [1.673131, 1.144489, 12.758518], [1.677853, 1.118355, 21.355433], [4.473802, 1.605607, 4.162108], [4.534393, 1.643878, 12.669293], [4.53945, 1.638346, 21.013494], [1.167944, 4.007223, 4.336977], [1.173607, 3.988648, 12.775756], [1.176701, 3.982731, 21.270013], [4.065076, 4.462534, 4.155799], [4.034869, 4.488037, 12.686531], [3.98865, 4.512123, 21.161936], [5.633657, 5.571471, 6.366516], [5.650965, 5.663974, 14.842946], [2.993519, 2.856628, 6.356461], [2.99209, 2.809974, 14.842946], [3.131561, 2.76009, 23.27955], [-0.002688, 0.038526, 0.020663], [0.0, 5.682842, 8.481683], [-0.000525, 5.668709, 16.958669], [2.854, 2.828842, 8.481683], [2.848936, 2.810713, 16.96167], [0.004889, 5.71213, 4.242602], [0.0, 5.670263, 12.722525], [-0.015263, 5.663081, 21.198266], [2.833759, 2.834426, 4.238288], [2.854, 2.816263, 12.722525], [2.869203, 2.808971, 21.197473], [2.87197, 5.69883, 2.12233], [2.867117, 5.676553, 10.602104], [2.856659, 5.680704, 19.089172], [0.048212, 2.98184, 2.157287], [0.096591, 2.822553, 10.602104], [0.091835, 2.899694, 19.065399], [2.849379, 5.693878, 6.357897], [2.840883, 5.663974, 14.842946], [5.617115, 2.954722, 6.373573], [5.611409, 2.809974, 14.842946], [5.682356, 2.800047, 23.266108], [1.191749, 1.577149, 25.043844], [1.173921, 1.606722, 32.871369], [1.174126, 1.6071, 40.824294], [4.057748, 1.112424, 25.542096], [4.0548, 1.138118, 33.577958], [4.054002, 1.140065, 41.53725], [4.063663, 1.218456, 0.155058], [1.70589, 4.460609, 25.07771], [1.6532, 4.431513, 32.972118], [1.651669, 4.432321, 40.932654], [4.54416, 3.935984, 25.65389], [4.534079, 3.962908, 33.678707], [4.53246, 3.965979, 41.63923], [4.527148, 4.047543, 0.259611], [0.406132, 0.147913, 27.312948], [0.434823, 0.176778, 35.26512], [0.434437, 0.188974, 43.221796], [2.343807, 2.828233, 27.314752], [2.312218, 2.839778, 35.26512], [2.308568, 2.83361, 43.222218], [1.17375, 1.603135, 29.688598], [1.173921, 1.606722, 37.658871], [1.164696, 1.616879, 45.637682], [4.054005, 1.126328, 28.999051], [4.0548, 1.138118, 36.952282], [4.044954, 1.130701, 44.929503], [1.659568, 4.426515, 29.598694], [1.6532, 4.431513, 37.558122], [1.662879, 4.445962, 45.498068], [4.543811, 3.948258, 28.887483], [4.534079, 3.962908, 36.851533], [4.535677, 3.95998, 44.811993], [5.44573, 5.616761, 23.278251], [5.272876, 5.385925, 31.287226], [5.273177, 5.392854, 39.245284], [5.346518, 5.420837, 47.201511], [3.399991, 2.726005, 31.288306], [3.395782, 2.729853, 39.245284], [3.360799, 2.771068, 47.193709], [0.019283, 5.603624, 25.313268], [0.0, 5.638816, 33.275038], [-0.000373, 5.642216, 41.23401], [2.844774, 2.759872, 25.320903], [2.854, 2.784815, 33.275038], [2.852348, 2.785349, 41.234448], [2.880576, 2.876787, 0.016989], [-0.001205, 5.627391, 29.300913], [0.0, 5.638816, 37.255202], [0.00403, 5.639685, 45.207849], [2.864316, 2.780898, 29.301518], [2.854, 2.784815, 37.255202], [2.844515, 2.784154, 45.21274], [2.885765, 5.441915, 27.293742], [2.888946, 5.435265, 35.26512], [2.890048, 5.434688, 43.227338], [5.684068, 2.531526, 27.306043], [5.656531, 2.551362, 35.26512], [5.652318, 2.558271, 43.227071], [2.87187, -0.01549, 23.270025], [2.819363, 0.132462, 31.286007], [2.819054, 0.134367, 39.245284], [2.843278, 0.110033, 47.209359], [0.055738, 3.012962, 31.284751], [0.051469, 3.018268, 39.245284], [0.022672, 3.015686, 47.230387]]}}, "run_times": ["r²SCAN relaxation of a strained layer in the DFT code, 4 runs (20 atoms): 45 to 88 s each on 16 vCPUs (AMD EPYC).", "r²SCAN bands and permittivity of a strained layer in the DFT code, 2 runs (20 atoms): 73 to 226 s each on 16 vCPUs (AMD EPYC, Intel Xeon).", "r²SCAN, HSE06, dielectric-dependent hybrid and spin–orbit levels of a strained layer in the DFT code, 2 runs (20 atoms): 161 to 276 s each on 16 vCPUs (AMD EPYC).", "r²SCAN relaxation of the superlattice (120 atoms): 364 s on 16 vCPUs (Intel Xeon)."]}